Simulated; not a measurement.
{"series": "Capture at the (-1/-2) level of Y_Hf in Hf₀.₅Zr₀.₅O₂ in hafnia's polar orthorhombic form, with Hf and Zr in alternate (001) planes, alone and with a neighbouring defect", "what_changes": "the neighbour", "about": "These values are gathered from the members' own records, and the series may have further members that aren't given here. A pair of members is compared in the methods that have both. The methods disagree on it if two put it in opposite orders, each by more than any stated margin, and it's otherwise too close to tell if one is within that margin. Signs are counted likewise. A percentage is null where the mean size is within the margin. Agreement between methods doesn't show that they're right.", "quantities": [{"quantity": "the level above the valence band, in eV", "methods_and_checks": ["DFT, in supercells of 120 to 224 sites, with the screened hybrid HSE06, r²SCAN with 1/ε∞ of exact exchange (DD-r²SCAN), the middle-range hybrid HISS and plain r²SCAN. Each has its own band edges and its own curves, along the line between the two charges' minima. A small v is a vacancy. HSE06's levels passed their lab check, missing 55 measured ones, mostly in Si, Ge and GaN, by 0.13 eV on average (10% of the gap), while HISS's and r²SCAN's failed it. HSE06's differences within a host missed by 0.14 eV, nearly their own mean size, its only three in oxides were about 0.4 eV too shallow, and no gate oxide or silicon nitride was checked."], "members": [{"member": "Y_Hf–v_O", "note": "It lies on site 4 of O's 4 kinds (2 Hf and 2 Zr at a mean 2.19 Å in the crystal). -2 is never the stable charge. Its own record has further notes. It's outside the gap in r²SCAN.", "HSE06": 5.38, "DD-r²SCAN": 5.76, "HISS": 6.12, "r²SCAN": 4.51}, {"member": "F_O–Y_Hf", "note": "It lies on site 1 of O's 4 kinds (1 Hf and 2 Zr at a mean 2.11 Å in the crystal). -1 is never the stable charge. Its own record has further notes. It's outside the gap in r²SCAN.", "HSE06": 5.36, "DD-r²SCAN": 5.82, "HISS": 6.18, "r²SCAN": 4.5}, {"member": "Mg_Hf–Y_Hf", "note": "-2 is never the stable charge. Its own record has further notes.", "HSE06": 1.9, "DD-r²SCAN": 2.0, "HISS": 2.38, "r²SCAN": 0.88}, {"member": "Al_Hf–Y_Hf", "note": "-1 is never the stable charge.", "HSE06": 1.31, "DD-r²SCAN": 1.73, "HISS": 1.87, "r²SCAN": 0.65}, {"member": "Al_Zr–Y_Hf", "note": "-1 is never the stable charge.", "DD-r²SCAN": 1.69, "HISS": 1.84, "r²SCAN": 0.57}, {"member": "Sc_Hf–Y_Hf", "note": "-1 is never the stable charge. Its own record has further notes.", "HSE06": 0.98, "DD-r²SCAN": 1.4, "HISS": 1.55, "r²SCAN": 0.36}, {"member": "Ti_Hf–Y_Hf", "note": "Its own record has further notes.", "HSE06": 3.97, "DD-r²SCAN": 4.25, "HISS": 4.17, "r²SCAN": 3.53}, {"member": "Ga_Hf–Y_Hf", "note": "-1 is never the stable charge. Its own record has further notes.", "HSE06": 1.13, "DD-r²SCAN": 1.56, "HISS": 1.69, "r²SCAN": 0.49}, {"member": "Sr_Hf–Y_Hf", "note": "-2 is never the stable charge. Its own record has further notes.", "DD-r²SCAN": 1.83, "HISS": 2.21, "r²SCAN": 0.65}, {"member": "Y_Hf–Y_Hf", "note": "-1 is never the stable charge. Its own record has further notes.", "HSE06": 0.75, "DD-r²SCAN": 1.14, "HISS": 1.23}, {"member": "Y_Hf–Y_Zr", "note": "-1 is never the stable charge. Its own record has further notes.", "HSE06": 0.75, "DD-r²SCAN": 1.14, "HISS": 1.24}, {"member": "La_Hf–Y_Hf", "note": "-1 is never the stable charge. Its own record has further notes.", "HSE06": 0.98, "DD-r²SCAN": 1.34, "HISS": 1.42, "r²SCAN": 0.37}, {"member": "La_Zr–Y_Hf", "note": "-1 is never the stable charge. Its own record has further notes.", "HSE06": 0.85, "HISS": 1.3, "r²SCAN": 0.25}, {"member": "Ta_Hf–Y_Hf", "note": "-2 is never the stable charge. Its own record has further notes.", "HSE06": 5.26, "DD-r²SCAN": 5.59, "HISS": 5.94, "r²SCAN": 4.38}, {"member": "W_Hf–Y_Hf", "note": "Its own record has further notes.", "HSE06": 4.83, "DD-r²SCAN": 5.17, "HISS": 5.46, "r²SCAN": 4.11}]}, {"quantity": "the mean of the two charges' relaxation energies, in eV", "methods_and_checks": ["DFT, in supercells of 120 to 224 sites, with the screened hybrid HSE06, r²SCAN with 1/ε∞ of exact exchange (DD-r²SCAN), the middle-range hybrid HISS and plain r²SCAN. Each has its own band edges and its own curves, along the line between the two charges' minima. A small v is a vacancy. These missed their lab check: 20 in HSE06, mostly in GaN, were too large by 0.17 eV on average (53% of their mean), as an offset and not a factor, though changes within a host were good to 28%."], "members": [{"member": "Y_Hf–v_O", "note": "It lies on site 4 of O's 4 kinds (2 Hf and 2 Zr at a mean 2.19 Å in the crystal). -2 is never the stable charge. Its own record has further notes. HSE06's, DD-r²SCAN's, HISS's and r²SCAN's rest on an extended curve.", "HSE06": 0.73, "DD-r²SCAN": 0.76, "HISS": 0.79}, {"member": "F_O–Y_Hf", "note": "It lies on site 1 of O's 4 kinds (1 Hf and 2 Zr at a mean 2.11 Å in the crystal). -1 is never the stable charge. Its own record has further notes. HSE06's and DD-r²SCAN's rest on an extended curve. In r²SCAN the relaxation energy of F_O–Y_Hf(-2) is from a calculated point that the curves leave out, where the carrier has partly spread.", "HSE06": 0.99, "DD-r²SCAN": 1.05, "HISS": 1.13, "r²SCAN": 0.81}, {"member": "Mg_Hf–Y_Hf", "note": "-2 is never the stable charge. Its own record has further notes. HSE06's, HISS's and r²SCAN's rest on an extended curve. In r²SCAN the relaxation energy of Mg_Hf–Y_Hf(-1) is from a calculated point that the curves leave out, where the carrier has partly spread.", "HSE06": 3.54, "DD-r²SCAN": 3.6, "HISS": 4.27}, {"member": "Al_Hf–Y_Hf", "note": "-1 is never the stable charge. r²SCAN's rests on an extended curve.", "HSE06": 1.42, "DD-r²SCAN": 1.47, "HISS": 1.59, "r²SCAN": 1.22}, {"member": "Al_Zr–Y_Hf", "note": "-1 is never the stable charge. HSE06's and r²SCAN's rest on an extended curve.", "HSE06": 1.41, "DD-r²SCAN": 1.48, "HISS": 1.6}, {"member": "Sc_Hf–Y_Hf", "note": "-1 is never the stable charge. Its own record has further notes. HSE06's and r²SCAN's rest on an extended curve.", "DD-r²SCAN": 1.25, "HISS": 1.41}, {"member": "Ti_Hf–Y_Hf", "note": "Its own record has further notes.", "HSE06": 1.1, "DD-r²SCAN": 1.14, "HISS": 1.24, "r²SCAN": 0.91}, {"member": "Ga_Hf–Y_Hf", "note": "-1 is never the stable charge. Its own record has further notes. HSE06's and r²SCAN's rest on an extended curve.", "r²SCAN": 1.07}, {"member": "Sr_Hf–Y_Hf", "note": "-2 is never the stable charge. Its own record has further notes. HSE06's and HISS's rest on an extended curve. In r²SCAN the relaxation energy of Sr_Hf–Y_Hf(-1) is from a calculated point that the curves leave out, where the carrier has partly spread.", "HSE06": 3.25, "DD-r²SCAN": 3.36, "HISS": 3.84}, {"member": "Y_Hf–Y_Hf", "note": "-1 is never the stable charge. Its own record has further notes. HSE06's, DD-r²SCAN's, HISS's and r²SCAN's rest on an extended curve.", "HSE06": 1.15, "DD-r²SCAN": 1.24}, {"member": "Y_Hf–Y_Zr", "note": "-1 is never the stable charge. Its own record has further notes. HSE06's, DD-r²SCAN's and r²SCAN's rest on an extended curve.", "HSE06": 1.17, "DD-r²SCAN": 1.25, "HISS": 1.36}, {"member": "La_Hf–Y_Hf", "note": "-1 is never the stable charge. Its own record has further notes. HSE06's, DD-r²SCAN's and r²SCAN's rest on an extended curve.", "HSE06": 1.34, "DD-r²SCAN": 1.4, "r²SCAN": 0.99}, {"member": "La_Zr–Y_Hf", "note": "-1 is never the stable charge. Its own record has further notes. HSE06's, DD-r²SCAN's and r²SCAN's rest on an extended curve.", "HISS": 1.52}, {"member": "Ta_Hf–Y_Hf", "note": "-2 is never the stable charge. Its own record has further notes. r²SCAN's rests on an extended curve.", "HSE06": 0.76, "DD-r²SCAN": 0.83, "HISS": 0.91, "r²SCAN": 0.61}, {"member": "W_Hf–Y_Hf", "note": "Its own record has further notes. HSE06's, DD-r²SCAN's and r²SCAN's rest on an extended curve.", "HISS": 1.43}]}, {"quantity": "the classical barrier to capturing an electron, in eV, where the level is in the gap and the curves give one under 2.5", "methods_and_checks": ["DFT, in supercells of 120 to 224 sites, with the screened hybrid HSE06, r²SCAN with 1/ε∞ of exact exchange (DD-r²SCAN), the middle-range hybrid HISS and plain r²SCAN. Each has its own band edges and its own curves, along the line between the two charges' minima. A small v is a vacancy. These missed their lab check: half of 16 in HSE06 were 0.12 to 2.3 eV where the measured activation energy is under 0.09, so a high one doesn't show that the real capture is slow."], "members": [{"member": "Y_Hf–v_O", "note": "It lies on site 4 of O's 4 kinds (2 Hf and 2 Zr at a mean 2.19 Å in the crystal). -2 is never the stable charge. Its own record has further notes. HSE06's, DD-r²SCAN's and HISS's rest on an extended curve.", "HSE06": 0.08, "DD-r²SCAN": 0.01, "HISS": 0.05}, {"member": "F_O–Y_Hf", "note": "It lies on site 1 of O's 4 kinds (1 Hf and 2 Zr at a mean 2.11 Å in the crystal). -1 is never the stable charge. Its own record has further notes.", "DD-r²SCAN": 0.07}, {"member": "Mg_Hf–Y_Hf", "note": "-2 is never the stable charge. Its own record has further notes. HSE06's, DD-r²SCAN's, HISS's and r²SCAN's rest on an extended curve.", "HSE06": 0.02, "DD-r²SCAN": 0.0, "HISS": 0.04, "r²SCAN": 0.01}, {"member": "Al_Hf–Y_Hf", "note": "-1 is never the stable charge."}, {"member": "Al_Zr–Y_Hf", "note": "-1 is never the stable charge."}, {"member": "Sc_Hf–Y_Hf", "note": "-1 is never the stable charge. Its own record has further notes."}, {"member": "Ti_Hf–Y_Hf", "note": "Its own record has further notes. r²SCAN's rests on an extended curve.", "HSE06": 0.07, "r²SCAN": 0.0}, {"member": "Ga_Hf–Y_Hf", "note": "-1 is never the stable charge. Its own record has further notes."}, {"member": "Sr_Hf–Y_Hf", "note": "-2 is never the stable charge. Its own record has further notes. HSE06's, DD-r²SCAN's and HISS's rest on an extended curve.", "HSE06": 0.0, "DD-r²SCAN": 0.01, "HISS": 0.0, "r²SCAN": 0.0}, {"member": "Y_Hf–Y_Hf", "note": "-1 is never the stable charge. Its own record has further notes."}, {"member": "Y_Hf–Y_Zr", "note": "-1 is never the stable charge. Its own record has further notes."}, {"member": "La_Hf–Y_Hf", "note": "-1 is never the stable charge. Its own record has further notes."}, {"member": "La_Zr–Y_Hf", "note": "-1 is never the stable charge. Its own record has further notes."}, {"member": "Ta_Hf–Y_Hf", "note": "-2 is never the stable charge. Its own record has further notes.", "HSE06": 0.05, "DD-r²SCAN": 0.0, "HISS": 0.03}, {"member": "W_Hf–Y_Hf", "note": "Its own record has further notes. HSE06's, DD-r²SCAN's, HISS's and r²SCAN's rest on an extended curve.", "HSE06": 0.07, "DD-r²SCAN": 0.01, "HISS": 0.04}]}, {"quantity": "the classical barrier to capturing a hole, in eV, where the level is in the gap and the curves give one under 2.5", "methods_and_checks": ["DFT, in supercells of 120 to 224 sites, with the screened hybrid HSE06, r²SCAN with 1/ε∞ of exact exchange (DD-r²SCAN), the middle-range hybrid HISS and plain r²SCAN. Each has its own band edges and its own curves, along the line between the two charges' minima. A small v is a vacancy. These missed their lab check: half of 16 in HSE06 were 0.12 to 2.3 eV where the measured activation energy is under 0.09, so a high one doesn't show that the real capture is slow."], "members": [{"member": "Y_Hf–v_O", "note": "It lies on site 4 of O's 4 kinds (2 Hf and 2 Zr at a mean 2.19 Å in the crystal). -2 is never the stable charge. Its own record has further notes. HSE06's is over 2.5."}, {"member": "F_O–Y_Hf", "note": "It lies on site 1 of O's 4 kinds (1 Hf and 2 Zr at a mean 2.11 Å in the crystal). -1 is never the stable charge. Its own record has further notes. HSE06's is over 2.5."}, {"member": "Mg_Hf–Y_Hf", "note": "-2 is never the stable charge. Its own record has further notes. r²SCAN's rests on an extended curve."}, {"member": "Al_Hf–Y_Hf", "note": "-1 is never the stable charge. DD-r²SCAN's, HISS's and r²SCAN's rest on an extended curve.", "HSE06": 0.0, "DD-r²SCAN": 0.04, "HISS": 0.02, "r²SCAN": 0.05}, {"member": "Al_Zr–Y_Hf", "note": "-1 is never the stable charge. HSE06's, DD-r²SCAN's, HISS's and r²SCAN's rest on an extended curve.", "HSE06": 0.0, "DD-r²SCAN": 0.02, "HISS": 0.01, "r²SCAN": 0.06}, {"member": "Sc_Hf–Y_Hf", "note": "-1 is never the stable charge. Its own record has further notes. HSE06's, DD-r²SCAN's, HISS's and r²SCAN's rest on an extended curve.", "HSE06": 0.0, "DD-r²SCAN": 0.01, "HISS": 0.01, "r²SCAN": 0.06}, {"member": "Ti_Hf–Y_Hf", "note": "Its own record has further notes."}, {"member": "Ga_Hf–Y_Hf", "note": "-1 is never the stable charge. Its own record has further notes. HSE06's, DD-r²SCAN's, HISS's and r²SCAN's rest on an extended curve.", "HSE06": 0.0, "DD-r²SCAN": 0.01, "HISS": 0.01, "r²SCAN": 0.05}, {"member": "Sr_Hf–Y_Hf", "note": "-2 is never the stable charge. Its own record has further notes."}, {"member": "Y_Hf–Y_Hf", "note": "-1 is never the stable charge. Its own record has further notes. HSE06's, DD-r²SCAN's, HISS's and r²SCAN's rest on an extended curve.", "HSE06": 0.02, "DD-r²SCAN": 0.0, "HISS": 0.0}, {"member": "Y_Hf–Y_Zr", "note": "-1 is never the stable charge. Its own record has further notes. HSE06's, DD-r²SCAN's, HISS's and r²SCAN's rest on an extended curve.", "HSE06": 0.02, "DD-r²SCAN": 0.0, "HISS": 0.0, "r²SCAN": 0.08}, {"member": "La_Hf–Y_Hf", "note": "-1 is never the stable charge. Its own record has further notes. HSE06's, DD-r²SCAN's, HISS's and r²SCAN's rest on an extended curve.", "HSE06": 0.0, "DD-r²SCAN": 0.0, "HISS": 0.0, "r²SCAN": 0.06}, {"member": "La_Zr–Y_Hf", "note": "-1 is never the stable charge. Its own record has further notes. HSE06's, DD-r²SCAN's and r²SCAN's rest on an extended curve.", "HSE06": 0.01, "DD-r²SCAN": 0.0, "HISS": 0.0, "r²SCAN": 0.07}, {"member": "Ta_Hf–Y_Hf", "note": "-2 is never the stable charge. Its own record has further notes. HSE06's is over 2.5."}, {"member": "W_Hf–Y_Hf", "note": "Its own record has further notes. HSE06's is over 2.5."}]}]}